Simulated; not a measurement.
{"series": "The ions of Co(CO)ₙ(NO), in the gas", "what_changes": "the number of CO ligands, n", "about": "These values are gathered from the members' own records, and the series may have further members that aren't given here. A pair of members is compared in the methods that have both. The methods disagree on it if two put it in opposite orders, each by more than any stated margin, and it's otherwise too close to tell if one is within that margin. Signs are counted likewise. A percentage is null where the mean size is within the margin. Agreement between methods doesn't show that they're right.", "quantities": [{"quantity": "the vertical ionisation energy, in eV", "methods_and_checks": ["Single points in PySCF, in a triple-zeta basis with diffuse functions (quadruple zeta for CCSD(T)), on ωB97X-D3(BJ) structures, with a shared spin–orbit shift and, unless the value is vertical, zero-point energy. A member may never have been made. The check that follows covers only the members that are marked as within it. On 24 measured vertical ionisation energies of transition metals' compounds (d⁰ and d¹⁰ halides and oxides, metallocenes and two carbonyls), ωB97M-V is off by a mean of 0.22 eV (2.3%), which passes the limit of 5% that was set beforehand, as do its trends."], "members": [{"member": "Co(NO)", "note": "It's within the check. The methods disagree on the spin of Co(NO): the triplet is lower in r²SCAN-D4 and B2GP-PLYP-D3(BJ), by up to 0.36 eV. The relaxed Co(NO) is taken as the singlet in every method. The double hybrid lies 0.64 eV outside the other functionals' range for this value. Either side may be wrong, as where one determinant describes a species badly. Its own record has more doubts.", "ωB97M-V": 7.35, "PBE0-D3(BJ)": 7.44, "r²SCAN-D4": 7.53, "B2GP-PLYP-D3(BJ)": 6.71, "CCSD(T)": 7.19}, {"member": "Co(CO)(NO)", "note": "It's within the check. In ωB97M-V, Co(CO)(NO)⁺ at the neutral's structure is a mixture of spins (⟨S²⟩ is 1.51, against 0.75 for a pure doublet), and no energy is corrected for that. In ωB97M-V, Co(CO)(NO) is a mixture of spins (⟨S²⟩ is 1.46, against 0.00 for a pure singlet), and no energy is corrected for that.", "ωB97M-V": 7.53, "PBE0-D3(BJ)": 7.66, "r²SCAN-D4": 7.78, "B2GP-PLYP-D3(BJ)": 7.39, "CCSD(T)": 7.5}, {"member": "Co(CO)2(NO)", "note": "It's within the check. In ωB97M-V, Co(CO)2(NO)⁺ at the neutral's structure is a mixture of spins (⟨S²⟩ is 1.33, against 0.75 for a pure doublet), and no energy is corrected for that. In ωB97M-V, Co(CO)2(NO) is a mixture of spins (⟨S²⟩ is 1.17, against 0.00 for a pure singlet), and no energy is corrected for that.", "ωB97M-V": 7.85, "PBE0-D3(BJ)": 8.01, "r²SCAN-D4": 8.28, "B2GP-PLYP-D3(BJ)": 7.68, "CCSD(T)": 7.91}, {"member": "Co(CO)3(NO)", "note": "It's within the check. ωB97M-V's vertical ionisation energy is 0.50 eV (6%) below the measured value that our check had for this molecule. CCSD(T) is within 0.24 eV of it. In ωB97M-V, Co(CO)3(NO)⁺ at the neutral's structure is a mixture of spins (⟨S²⟩ is 1.25, against 0.75 for a pure doublet), and no energy is corrected for that. Its own record has more doubts.", "ωB97M-V": 8.25, "PBE0-D3(BJ)": 8.47, "r²SCAN-D4": 8.84, "B2GP-PLYP-D3(BJ)": 8.23, "CCSD(T)": 8.51}], "agreement": {"margin": 0.05, "all methods": {"on_each_member's_sign": {"agree": 4, "disagree": 0}, "on_each_pair's_order": {"agree": 6, "disagree": 0}}, "PBE0-D3(BJ) against ωB97M-V": {"on_each_member's_sign": {"agree": 4, "disagree": 0}, "on_each_pair's_order": {"agree": 6, "disagree": 0}, "mean_difference": 0.15, "mean_absolute_difference_as_percent_of_the_mean_size": 1.9, "mean_absolute_difference_in_changes_between_members_as_percent_of_their_mean_size": 13.9}, "r²SCAN-D4 against ωB97M-V": {"on_each_member's_sign": {"agree": 4, "disagree": 0}, "on_each_pair's_order": {"agree": 6, "disagree": 0}, "mean_difference": 0.363, "mean_absolute_difference_as_percent_of_the_mean_size": 4.7, "mean_absolute_difference_in_changes_between_members_as_percent_of_their_mean_size": 46.7}, "B2GP-PLYP-D3(BJ) against ωB97M-V": {"on_each_member's_sign": {"agree": 4, "disagree": 0}, "on_each_pair's_order": {"agree": 6, "disagree": 0}, "mean_difference": -0.242, "mean_absolute_difference_as_percent_of_the_mean_size": 3.1, "mean_absolute_difference_in_changes_between_members_as_percent_of_their_mean_size": 62.6}, "CCSD(T) against ωB97M-V": {"on_each_member's_sign": {"agree": 4, "disagree": 0}, "on_each_pair's_order": {"agree": 6, "disagree": 0}, "mean_difference": 0.0325, "mean_absolute_difference_as_percent_of_the_mean_size": 1.6, "mean_absolute_difference_in_changes_between_members_as_percent_of_their_mean_size": 44.7}}}, {"quantity": "the adiabatic ionisation energy, in eV", "methods_and_checks": ["Single points in PySCF, in a triple-zeta basis with diffuse functions (quadruple zeta for CCSD(T)), on ωB97X-D3(BJ) structures, with a shared spin–orbit shift and, unless the value is vertical, zero-point energy. A member may never have been made. Each ion has the lowest form that any start reached. Other isomers weren't searched for, and may lie lower. The check that follows covers only the members that are marked as within it. On 23 measured adiabatic ionisation energies of transition metals' compounds (small oxides, carbonyls, Cp compounds and three monofluorides), ωB97M-V is off by a mean of 0.22 eV (2.9%), which passes the limit of 5% that was set beforehand, as do its trends."], "members": [{"member": "Co(NO)", "note": "The methods disagree on the spin of Co(NO): the triplet is lower in r²SCAN-D4 and B2GP-PLYP-D3(BJ), by up to 0.36 eV. The relaxed Co(NO) is taken as the singlet in every method. The double hybrid lies 0.60 eV outside the other functionals' range for this value. Either side may be wrong, as where one determinant describes a species badly. Its own record has more doubts.", "ωB97M-V": 7.1, "PBE0-D3(BJ)": 7.22, "r²SCAN-D4": 7.31, "B2GP-PLYP-D3(BJ)": 6.5, "CCSD(T)": 6.97}, {"member": "Co(CO)(NO)", "note": "In ωB97M-V, Co(CO)(NO) is a mixture of spins (⟨S²⟩ is 1.46, against 0.00 for a pure singlet), and no energy is corrected for that. In ωB97M-V, Co(CO)(NO)⁺ is a mixture of spins (⟨S²⟩ is 1.59, against 0.75 for a pure doublet), and no energy is corrected for that.", "ωB97M-V": 7.19, "PBE0-D3(BJ)": 7.45, "r²SCAN-D4": 7.81, "B2GP-PLYP-D3(BJ)": 7.19, "CCSD(T)": 7.46}, {"member": "Co(CO)2(NO)", "note": "ωB97M-V is 0.42 eV from CCSD(T) for this value, so the main value is unsure. In ωB97M-V, Co(CO)2(NO) is a mixture of spins (⟨S²⟩ is 1.17, against 0.00 for a pure singlet), and no energy is corrected for that. Its own record has more doubts.", "ωB97M-V": 7.26, "PBE0-D3(BJ)": 7.57, "r²SCAN-D4": 8.1, "B2GP-PLYP-D3(BJ)": 7.3, "CCSD(T)": 7.68}, {"member": "Co(CO)3(NO)", "note": "ωB97M-V is 0.73 eV from CCSD(T) for this value, so the main value is unsure. CCSD(T) is unsure, since its triples move it by 0.82 eV for this value. Its own record has more doubts.", "ωB97M-V": 7.56, "PBE0-D3(BJ)": 7.96, "r²SCAN-D4": 8.75, "B2GP-PLYP-D3(BJ)": 7.83, "CCSD(T)": 8.28}], "agreement": {"margin": 0.05, "all methods": {"on_each_member's_sign": {"agree": 4, "disagree": 0}, "on_each_pair's_order": {"agree": 6, "disagree": 0}}, "PBE0-D3(BJ) against ωB97M-V": {"on_each_member's_sign": {"agree": 4, "disagree": 0}, "on_each_pair's_order": {"agree": 6, "disagree": 0}, "mean_difference": 0.273, "mean_absolute_difference_as_percent_of_the_mean_size": 3.7, "mean_absolute_difference_in_changes_between_members_as_percent_of_their_mean_size": 61.4}, "r²SCAN-D4 against ωB97M-V": {"on_each_member's_sign": {"agree": 4, "disagree": 0}, "on_each_pair's_order": {"agree": 6, "disagree": 0}, "mean_difference": 0.715, "mean_absolute_difference_as_percent_of_the_mean_size": 9.8, "mean_absolute_difference_in_changes_between_members_as_percent_of_their_mean_size": 217.9}, "B2GP-PLYP-D3(BJ) against ωB97M-V": {"on_each_member's_sign": {"agree": 4, "disagree": 0}, "on_each_pair's_order": {"agree": 6, "disagree": 0}, "mean_difference": -0.0725, "mean_absolute_difference_as_percent_of_the_mean_size": 3.1, "mean_absolute_difference_in_changes_between_members_as_percent_of_their_mean_size": 182.8}, "CCSD(T) against ωB97M-V": {"on_each_member's_sign": {"agree": 4, "disagree": 0}, "on_each_pair's_order": {"agree": 6, "disagree": 0}, "mean_difference": 0.32, "mean_absolute_difference_as_percent_of_the_mean_size": 5.3, "mean_absolute_difference_in_changes_between_members_as_percent_of_their_mean_size": 186.2}}}, {"quantity": "the adiabatic electron affinity, in eV", "methods_and_checks": ["Single points in PySCF, in a triple-zeta basis with diffuse functions (quadruple zeta for CCSD(T)), on ωB97X-D3(BJ) structures, with a shared spin–orbit shift and, unless the value is vertical, zero-point energy. A member may never have been made. Each ion has the lowest form that any start reached. Other isomers weren't searched for, and may lie lower. The check that follows covers only the members that are marked as within it. On 36 measured adiabatic electron affinities of transition metals' compounds (mostly oxides and carbonyls, with only two halides), ωB97M-V is off by a mean of 0.20 eV (9.8%), which passes the limit of 12% that was set beforehand, as do its trends."], "members": [{"member": "Co(NO)", "note": "The methods disagree on the spin of Co(NO): the triplet is lower in r²SCAN-D4 and B2GP-PLYP-D3(BJ), by up to 0.36 eV. The relaxed Co(NO) is taken as the singlet in every method. In ωB97M-V, Co(NO) is a mixture of spins (⟨S²⟩ is 1.95, against 0.00 for a pure singlet), and no energy is corrected for that. Its own record has more doubts.", "ωB97M-V": 1.32, "PBE0-D3(BJ)": 1.35, "r²SCAN-D4": 1.31, "B2GP-PLYP-D3(BJ)": 1.49, "CCSD(T)": 1.39}, {"member": "Co(CO)(NO)", "note": "In ωB97M-V, Co(CO)(NO) is a mixture of spins (⟨S²⟩ is 1.46, against 0.00 for a pure singlet), and no energy is corrected for that. In ωB97M-V, Co(CO)(NO)⁻ is a mixture of spins (⟨S²⟩ is 2.07, against 0.75 for a pure doublet), and no energy is corrected for that.", "ωB97M-V": 1.51, "PBE0-D3(BJ)": 1.53, "r²SCAN-D4": 1.54, "B2GP-PLYP-D3(BJ)": 1.33, "CCSD(T)": 1.54}, {"member": "Co(CO)2(NO)", "note": "In ωB97M-V, Co(CO)2(NO) is a mixture of spins (⟨S²⟩ is 1.17, against 0.00 for a pure singlet), and no energy is corrected for that. In ωB97M-V, Co(CO)2(NO)⁻ is a mixture of spins (⟨S²⟩ is 1.39, against 0.75 for a pure doublet), and no energy is corrected for that.", "ωB97M-V": 1.56, "PBE0-D3(BJ)": 1.77, "r²SCAN-D4": 2.05, "B2GP-PLYP-D3(BJ)": 1.67, "CCSD(T)": 1.84}, {"member": "Co(CO)3(NO)", "note": "In ωB97M-V, Co(CO)3(NO) is a mixture of spins (⟨S²⟩ is 0.76, against 0.00 for a pure singlet), and no energy is corrected for that. In ωB97M-V, Co(CO)3(NO)⁻ is a mixture of spins (⟨S²⟩ is 1.05, against 0.75 for a pure doublet), and no energy is corrected for that.", "ωB97M-V": 1.12, "PBE0-D3(BJ)": 1.32, "r²SCAN-D4": 1.45, "B2GP-PLYP-D3(BJ)": 1.09, "CCSD(T)": 1.12}], "agreement": {"margin": 0.05, "all methods": {"on_each_member's_sign": {"agree": 4, "disagree": 0}, "on_each_pair's_order": {"agree": 3, "disagree": 2, "too_close_to_tell": 1}}, "PBE0-D3(BJ) against ωB97M-V": {"on_each_member's_sign": {"agree": 4, "disagree": 0}, "on_each_pair's_order": {"agree": 4, "disagree": 0, "too_close_to_tell": 2}, "mean_difference": 0.115, "mean_absolute_difference_as_percent_of_the_mean_size": 8.3, "mean_absolute_difference_in_changes_between_members_as_percent_of_their_mean_size": 49.0}, "r²SCAN-D4 against ωB97M-V": {"on_each_member's_sign": {"agree": 4, "disagree": 0}, "on_each_pair's_order": {"agree": 4, "disagree": 1, "too_close_to_tell": 1}, "mean_difference": 0.21, "mean_absolute_difference_as_percent_of_the_mean_size": 15.6, "mean_absolute_difference_in_changes_between_members_as_percent_of_their_mean_size": 119.2}, "B2GP-PLYP-D3(BJ) against ωB97M-V": {"on_each_member's_sign": {"agree": 4, "disagree": 0}, "on_each_pair's_order": {"agree": 4, "disagree": 1, "too_close_to_tell": 1}, "mean_difference": 0.0175, "mean_absolute_difference_as_percent_of_the_mean_size": 8.9, "mean_absolute_difference_in_changes_between_members_as_percent_of_their_mean_size": 78.8}, "CCSD(T) against ωB97M-V": {"on_each_member's_sign": {"agree": 4, "disagree": 0}, "on_each_pair's_order": {"agree": 5, "disagree": 0, "too_close_to_tell": 1}, "mean_difference": 0.095, "mean_absolute_difference_as_percent_of_the_mean_size": 6.9, "mean_absolute_difference_in_changes_between_members_as_percent_of_their_mean_size": 58.3}}}, {"quantity": "the peak of the total cross section for ionisation by electrons, in Å²", "methods_and_checks": ["The binary-encounter-Bethe (BEB) model, on PySCF's Hartree–Fock orbitals with its threshold moved to DFT's ionisation energy, or on G₀W₀'s levels from ωB97X-D3(BJ). Both have core potentials beyond Ne. On 1 measured peak cross section of a transition metal's compound, BEB on Hartree–Fock's levels is off by 0.30 Å² (2.0%), but that is too few to judge."], "members": [{"member": "Co(NO)", "note": "Hartree–Fock settled in another electronic state than DFT's, so the sum on its levels is rougher than usual. The methods disagree on the spin of Co(NO): the triplet is lower in r²SCAN-D4 and B2GP-PLYP-D3(BJ), by up to 0.36 eV. The relaxed Co(NO) is taken as the singlet in every method. Its own record has more doubts.", "BEB on Hartree–Fock's levels": 6.86, "BEB on G₀W₀'s levels": 7.96}, {"member": "Co(CO)(NO)", "note": "Hartree–Fock settled in another electronic state than DFT's, so the sum on its levels is rougher than usual. In ωB97M-V, Co(CO)(NO) is a mixture of spins (⟨S²⟩ is 1.46, against 0.00 for a pure singlet), and no energy is corrected for that.", "BEB on Hartree–Fock's levels": 8.42, "BEB on G₀W₀'s levels": 10.6}, {"member": "Co(CO)2(NO)", "note": "In ωB97M-V, Co(CO)2(NO) is a mixture of spins (⟨S²⟩ is 1.17, against 0.00 for a pure singlet), and no energy is corrected for that.", "BEB on Hartree–Fock's levels": 10.8, "BEB on G₀W₀'s levels": 13.2}, {"member": "Co(CO)3(NO)", "note": "In ωB97M-V, Co(CO)3(NO) is a mixture of spins (⟨S²⟩ is 0.76, against 0.00 for a pure singlet), and no energy is corrected for that.", "BEB on Hartree–Fock's levels": 12.6, "BEB on G₀W₀'s levels": 15.8}], "agreement": {"BEB on G₀W₀'s levels against BEB on Hartree–Fock's levels": {"on_each_member's_sign": {"agree": 4, "disagree": 0}, "on_each_pair's_order": {"agree": 6, "disagree": 0}, "mean_difference": 2.22, "mean_absolute_difference_as_percent_of_the_mean_size": 23.0, "mean_absolute_difference_in_changes_between_members_as_percent_of_their_mean_size": 33.3}}}, {"quantity": "the mean static electronic polarisability, in Å³", "methods_and_checks": ["ωB97M-V without its VV10 term, in PySCF, with all electrons in x2c-TZVPPall and diffuse functions. The polarisability is the electronic part alone, from the dipole in small static fields. The check that follows covers only the members that are marked as within it. On 16 measured polarisabilities (of hydrides, halides, three metallocenes and OsO4), ωB97M-V is off by a mean of 0.31 Å³ (3.6%), which passes the limit of 6% that was set beforehand, as do its trends."], "members": [{"member": "Co(NO)", "note": "The methods disagree on the spin of Co(NO): the triplet is lower in r²SCAN-D4 and B2GP-PLYP-D3(BJ), by up to 0.36 eV. The relaxed Co(NO) is taken as the singlet in every method. In ωB97M-V, Co(NO) is a mixture of spins (⟨S²⟩ is 1.95, against 0.00 for a pure singlet), and no energy is corrected for that. Its own record has more doubts.", "ωB97M-V": 10.4}, {"member": "Co(CO)(NO)", "note": "In ωB97M-V, Co(CO)(NO) is a mixture of spins (⟨S²⟩ is 1.46, against 0.00 for a pure singlet), and no energy is corrected for that.", "ωB97M-V": 9.84}, {"member": "Co(CO)2(NO)", "note": "In ωB97M-V, Co(CO)2(NO) is a mixture of spins (⟨S²⟩ is 1.17, against 0.00 for a pure singlet), and no energy is corrected for that.", "ωB97M-V": 11.7}, {"member": "Co(CO)3(NO)", "note": "In ωB97M-V, Co(CO)3(NO) is a mixture of spins (⟨S²⟩ is 0.76, against 0.00 for a pure singlet), and no energy is corrected for that.", "ωB97M-V": 13.6}]}]}